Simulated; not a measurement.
{"formula": "C12H10B2N2O2", "space_group": "P2_1/c", "property": "relaxed structure and formation energy", "method": {"name": "r²SCAN+rVV10", "program": "dft", "known_error": "On molecular and organic crystals with hydrogen in our tests, none with a Hubbard U, it put 14 formation energies 0.1 eV per atom below their measured enthalpies, and made volumes 5% too small, on average. Its competing phases and elements may have used any of our builds. Put on one zero, their energies agreed within 0.13 meV per atom in nine of ten, but about one magnetic run in fifty ended in another state."}, "notes": ["A learned potential took the relaxation's first steps, and DFT finished it. No distortion of lower symmetry was looked for, except any that an order of spins or orbitals brings, so the crystal may be unstable against one.", "The hull is built from a list of measured and predicted phases of these elements, in the same method. Most of those were relaxed by a learned potential and then loosely by DFT, which in a few left the potential's cell as it was.", "The formation energy leaves out zero-point energy, which matters with so much hydrogen, and in our tests those of compounds rich in N–H bonds lay 0.06 to 0.19 eV per atom below their measured enthalpies.", "The cohesive energy is relative to free atoms, and not to free molecules.", "An organic compound can lie far above the hull and still keep, since its bonds change only over high barriers.", "The groups are judged by their atoms' distances, and leave out bonds to metals.", "A label such as C1 counts that element's sites, in the structure's order.", "The formation energy is relative to graphite, H₂ molecules, α-rhombohedral B, O₂ molecules and N₂ molecules.", "Our list of phases has no other structure of this formula, so none was compared.", "In a crystal of molecules, the gap in r²SCAN+rVV10 was typically 35 to 45% narrower than by G₀W₀ in our tests."], "values": {"formation_energy_eV_per_atom": -0.266, "energy_above_hull_meV_per_atom": 258, "cohesive_energy_eV_per_atom": 5.4, "band_gap_eV": 3.36, "gap_is_direct": true, "least_direct_gap_eV": 3.36, "density_g_per_cm3": 1.47, "volume_Å3_per_atom": 9.52, "magnetic_order": "none", "covalent_groups_of_non_metals_per_formula_unit": {"C12H10B2N2O2": 1}, "dimensions_of_bonding": 0, "is_polar": false, "nearest_neighbours_Å": {"H–N": 1.01, "C–H": 1.08, "C–O": 1.37, "C–N": 1.39, "B–O": 1.42}, "neighbours": {"C1, C2, C3 and C4": "1 H at 1.08 Å and 2 C at 1.38 to 1.40 Å (C–C–C 117 to 121°)", "C5": "1 O at 1.37 Å and 2 C at 1.38 and 1.40 Å", "C6": "1 N at 1.39 Å and 2 C at 1.39 and 1.40 Å", "H1, H2, H3 and H4": "1 C at 1.08 Å", "H5": "1 N at 1.01 Å, facing 1 O at 2.21 Å (N–H···O 150°)", "B": "1 O at 1.42 Å, 1 N at 1.42 Å (O–B–N 107°) and 1 B at 1.67 Å", "O": "1 C at 1.37 Å and 1 B at 1.42 Å (C–O–B 107°)", "N": "1 H at 1.01 Å, 1 C at 1.39 Å and 1 B at 1.42 Å (C–N–B 108°)"}, "lowest_mixture_of_other_formulas": [{"formula": "C", "share_of_atoms": 0.375}, {"formula": "CH4", "space_group": "I-43m", "share_of_atoms": 0.268, "formation_energy_eV_per_atom": -0.258, "structure_is_from": "the Materials Project"}, {"formula": "NH4B3O5", "space_group": "C2/c", "share_of_atoms": 0.186, "formation_energy_eV_per_atom": -1.793, "structure_is_from": "the Materials Project"}, {"formula": "NH3", "space_group": "P2_13", "share_of_atoms": 0.114, "formation_energy_eV_per_atom": -0.365, "structure_is_from": "the Materials Project"}, {"formula": "BN", "space_group": "P6_3/mmc", "share_of_atoms": 0.057, "formation_energy_eV_per_atom": -1.409, "structure_is_from": "the Materials Project"}], "energy_above_that_mixture_meV_per_atom": 258}, "structure": {"cell": {"a": 9.035, "b": 6.368, "c": 10.691, "beta": 119.92}, "sites": [["C", "4e", 0.1211, 0.1903, 0.4252], ["C", "4e", 0.139, 0.2218, 0.3043], ["C", "4e", 0.1969, 0.0186, 0.5166], ["C", "4e", 0.2328, 0.0827, 0.2698], ["C", "4e", 0.2874, 0.6188, 0.9806], ["C", "4e", 0.3061, 0.5893, 0.8594], ["H", "4e", 0.0459, 0.1993, 0.9475], ["H", "4e", 0.0777, 0.1432, 0.7361], ["H", "4e", 0.1837, 0.5079, 0.1106], ["H", "4e", 0.248, 0.1066, 0.1764], ["H", "4e", 0.434, 0.7363, 0.277], ["B", "4e", 0.4443, 0.6117, 0.4754], ["O", "4e", 0.37, 0.7017, 0.5522], ["N", "4e", 0.4027, 0.7446, 0.3553]], "relaxed_in": "r²SCAN+rVV10", "before_relaxation": {"source": "a measured one from the Crystallography Open Database", "space_group": "P2_1/c", "cell": {"a": 9.232, "b": 6.386, "c": 10.758, "beta": 118.73}, "sites": [["C", "4e", 0.1228, 0.184, 0.4209], ["C", "4e", 0.1398, 0.2116, 0.2998], ["C", "4e", 0.1982, 0.0156, 0.513], ["C", "4e", 0.2327, 0.0729, 0.2661], ["C", "4e", 0.2884, 0.6211, 0.9777], ["C", "4e", 0.3066, 0.595, 0.8569], ["H", "4e", 0.0588, 0.214, 0.9401], ["H", "4e", 0.0864, 0.168, 0.7374], ["H", "4e", 0.1854, 0.509, 0.0979], ["H", "4e", 0.2474, 0.094, 0.1811], ["H", "4e", 0.431, 0.73, 0.2826], ["B", "4e", 0.4445, 0.611, 0.4746], ["O", "4e", 0.3716, 0.7018, 0.5512], ["N", "4e", 0.4034, 0.7389, 0.3541]]}}, "measured": ["Measured at 120 K: a = 9.232 Å, b = 6.386 Å, c = 10.758 Å and β = 118.73° (Alibadi et al., Dalton Transactions, 2009; COD 7001658). The relaxed volume is 4.1% smaller. In the measured cell, the relaxed fractional coordinates put every atom but H within 0.09 Å of its measured place, and every H within 0.20 Å. A measured place of H is often rough, above all where it was found with X-rays, which hardly see H and put it too near the atom that it is bonded to."], "notes_on_the_results": {"notes": ["The strongest bonds, judged by their lengths, form separate C₁₂H₁₀B₂O₂N₂ groups, and the shortest contact between those is H–O at 2.21 Å. Between atoms other than H it is O–N at 3.12 Å.", "No moments survive from a start with parallel spins.", "The band gap is direct, at the zone-boundary point k = (0.5, 0, 0). The valence bands are as high at a point near k = (0.32, 0, −0.67), to within 0.01 eV. Here k is in the reciprocal axes of the conventional cell."]}, "run_times": {"relaxation_and_ground_state": ["The learned potential PET-MAD, first guess at the structure, which DFT may not use (56 atoms): 22 s on 4 vCPUs (AMD EPYC).", "r²SCAN+rVV10 single point (56 atoms, 24 k-points, spin-polarised): 19 s on 16 vCPUs (Intel Xeon).", "r²SCAN+rVV10 relaxation, 2 runs (56 atoms): 22 s (72 k-points, 2 steps) and 27 s (24 k-points, 13 steps) on 16 vCPUs (Intel Xeon).", "r²SCAN+rVV10 single point with band energies, 2 runs (56 atoms, 24 k-points): 13 s (bands at 15 k-points) and 27 s (bands at 54 k-points) on 16 vCPUs (Intel Xeon).", "Together these used 30 vCPU-minutes."]}}